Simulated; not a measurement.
{"formula": "BiIn2GaS6", "space_group": "P2_1/m", "property": "lattice thermal conductivity", "of": {"temperature_K": 600}, "method": {"name": "the phonons' Boltzmann equation with three-phonon, four-phonon and isotope scattering, and wave-like tunnelling between branches, on forces from r²SCAN+rVV10", "program": "The DFT code, phono3py 4.13 and FourPhonon 1.3, with our own scripts for the force constants", "known_error": "Our test against measurement left out runs that failed such a check."}, "notes": ["The crystal is taken as perfectly ordered, and any mixing of its elements on one kind of site, as in a solid solution, would usually lower the conductivity, and greatly if their masses differ widely.", "An element's sites are numbered in the order in which the structure lists them.", "Wavevectors q are in the reciprocal axes of the conventional cell.", "The vibrations are calculated without spin–orbit coupling, which can shift them with such heavy atoms.", "The remaining notes are on the crystal's structure and ground state.", "Without spin–orbit coupling, the gap in r²SCAN+rVV10 of a compound of Pb, Bi or Po can be far wider than the real one, as it is in PbTe and Bi₂Te₃.", "With spin–orbit coupling a gap in r²SCAN+rVV10 is usually too narrow, so it needn't be nearer the real one than the gap without."], "caution": "Some of these results are doubtful; see the notes after them.", "values": {"conductivity_W_per_m_K": null}, "structure": {"cell": {"a": 11.186, "b": 3.8, "c": 12.283, "beta": 116.81}, "sites": [["Bi", "2e", 0.0936, 0.25, 0.388], ["In", "2e", 0.2401, 0.25, 0.7764], ["In", "2e", 0.4498, 0.25, 0.3563], ["Ga", "2e", 0.6666, 0.25, 0.9058], ["S", "2e", 0.0109, 0.25, 0.7803], ["S", "2e", 0.2381, 0.25, 0.1309], ["S", "2e", 0.4584, 0.25, 0.7336], ["S", "2e", 0.6418, 0.25, 0.0769], ["S", "2e", 0.656, 0.25, 0.5688], ["S", "2e", 0.8593, 0.25, 0.396]], "relaxed_in": "r²SCAN+rVV10", "starting_structure": "a calculated one from the Materials Project"}, "ground_state": {"method": "r²SCAN+rVV10", "program": "dft", "energy_above_hull_meV_per_atom": 0, "magnetic_order": "none"}, "notes_on_the_results": {"notes": ["The conductivity isn't settled, since much of the heat would pass by tunnelling between modes, which this method overestimates in a crystal of weakly bound layers, chains or molecules.", "The solution itself came to 1.11 W/(m K), as a mean over directions. That and the figures below may be far off, and count as no values. The force constants were fitted to the forces in 70 randomly displaced supercells, with Born charges found by perturbation theory with r²SCAN.", "By direction, the solution came to 0.73 W/(m K) along a, 1.80 along b and 0.80 along c, and its principal values are 0.73, 0.82 and 1.80. The lowest lies 1° from a. The lowest isn't settled, since much of it is tunnelling between modes, which this method overestimates across weakly bound layers or chains.", "The heat capacity is 1.74 MJ/(m³ K). In displacements as large as classical thermal motion's, the cubic forces are 26% of the harmonic ones. The strongest bonds set that figure, which says little of a loosely held atom. Over all the modes, most of which carry little heat, the phonons' widths are on average 5.7% of their frequencies. Four-phonon collisions make 12% of the scattering of those that carry the heat.", "Half of the heat is carried by phonons below 35 cm⁻¹, and nine tenths below 118, in a spectrum that reaches 414 and whose widest gap runs from 349 to 378. Half is carried by free paths of over 12 nm, in modes that hold 0.83% of the heat capacity. Half is carried by phonons that are faster than 1.8 km/s, and half by those that live longer than 6.9 ps. These medians follow whichever modes still carry the heat, so more scattering can raise them.", "By frequency, in steps of 20 cm⁻¹ from zero, the shares of the heat are 17, 41, 13, 8, 6, 5, 2, 1, 1 and 1%, with 4% above 200. By branch, counted from the lowest at each wavevector, the first 6 carry 20, 19, 20, 3, 3 and 3%, and the other 54 together 32%.", "These are the 8 modes with the largest shares of the heat on this mesh of 325 wavevectors, each with its number of equivalent wavevectors, its frequency, speed and lifetime, and their joint share: branch 3 at q = (0, 0, 1/5), ×2, 24 cm⁻¹, 3.5 km/s, 28 ps, 3.6%; branch 3 at q = (1/5, 0, 0), ×2, 24 cm⁻¹, 3.4 km/s, 26 ps, 3.5%; branch 2 at q = (1/5, 0, −1/5), ×2, 15 cm⁻¹, 2.1 km/s, 65 ps, 3.3%; branch 1 at q = (1/5, 0, 0), ×2, 12 cm⁻¹, 2.1 km/s, 47 ps, 2.4%; branch 3 at q = (1/5, 0, −1/5), ×2, 22 cm⁻¹, 3.0 km/s, 23 ps, 2.4%; branch 2 at q = (0, 1/13, 1/5), ×4, 22 cm⁻¹, 2.2 km/s, 23 ps, 2.2%; branch 3 at q = (0, 1/13, 0), ×2, 30 cm⁻¹, 4.1 km/s, 9.5 ps, 2.1%; branch 1 at q = (0, 0, 1/5), ×2, 11 cm⁻¹, 1.9 km/s, 58 ps, 2.1%. The modes nearest Γ also stand for the longer waves that the mesh misses, so their shares, and those of the lowest frequencies, depend on the mesh.", "It would be 12% higher without four-phonon scattering, the same with one isotope of each element, and 2% lower by relaxation times, which treat every collision as resisting the flow. Tunnelling between modes gives 22% of it, or 0.25 W/(m K), which is left out of the shares of the heat above. Our own correction for the longest sound waves, which phono3py's mesh samples poorly, gives 12% of the conductivity. In grains of 100 nm, whose walls scatter every phonon, it is 0.93 W/(m K), or 84% as much. Of the heat in those grains, tunnelling aside, half is carried below 43 cm⁻¹ and nine tenths below 133, and the lowest three branches carry 50%. Tunnelling isn't calculated again for the mean values without four-phonon scattering, with one isotope of each element and in grains, but is held at 0.25 W/(m K).", "By the fitted force constants, the lowest optical mode at Γ is 38 cm⁻¹, moving the atoms mostly along b, with 92% of its kinetic energy on Bi; and the lowest mode of the waves that double the cell, at q = (0, 0, 1/2), is 17 cm⁻¹, with 41% of its kinetic energy on Bi, 31% on In (18% on In2 and 13% on In1) and 23% on S. Under 40 cm⁻¹ the fit can be off by tens of cm⁻¹, and can hide a weak instability.", "At 600 K its phonons are strongly damped. Heat then also shifts their frequencies, which is left out, and can change the value by a third or more.", "A separate calculation of its harmonic spectrum, by frozen waves, found no imaginary mode at its own wavevectors."]}, "run_times": {"this_property": ["Drawing of randomly displaced supercells: 2 s on 4 vCPUs (AMD EPYC).", "r²SCAN+rVV10 single point, 74 runs: from 13 s (60 atoms, 5 k-points) to 92 s (100 atoms, 2×2×2 k-mesh) on 16 vCPUs, summing to 36 min.", "r²SCAN DFPT permittivity and Born charges with their ground state (20 atoms, 40 k-points, further k-points of its own for the field's response): 4.7 min on 4 vCPUs (Intel Xeon 6975P-C).", "phono3py and FourPhonon, phonon Boltzmann transport with three-phonon scattering and randomly sampled four-phonon processes, after a fit of force constants to given forces (20 atoms, 325 three-phonon q-points): 7.4 min on 16 vCPUs (AMD EPYC).", "Together these used 12 vCPU-hours."]}}